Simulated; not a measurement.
{"material": "amorphous SiO₂/largely crystalline HfO₂ with an oxide layer of Ra, at 3.6×10¹⁴ cations/cm²", "family": "thinner and thicker dipole layers between amorphous silica and largely crystalline hafnia", "design": {"dopant": "Ra", "codopant": null, "share": 50, "cations": 4}, "added_cations_1e14_per_cm2": {"Ra": 3.63}, "method": "Learned potentials made this structure. NEP89 quenched the two films, and PET-MAD relaxed them, and then, with every mass set to 25 u, melted the middle of the stack at 5000 K, held it at 3200 K for 4.5 ps, cooled it to 1400 K in 9 ps and then to 100 K, and relaxed it. r²SCAN at 500 eV (PAW, Γ point, dipole correction) then relaxed it for up to 12 steps, towards 0.12 eV/Å. Atoms tagged 0 stayed where the potentials put them, and those tagged 2 moved as one body. The undoped stacks' and crystalline oxides' values were calculated beforehand in the DFT code, with the same PAW files. A threshold shift is the vacuum step of a blank, which is the same stack with a layer of HfO₂, less this stack's. The blank's layer has as many cations as this one. What HSE06 adds to the blank is taken from a blank with eight. No cell was tested for whether bonds still join the silica to the hafnia.", "check_against_measurements": "At this dose the method failed its check. With La, Al and Y, mean shifts from the blank were 0.165 V off, where predicting no shift gives 0.166, though the three came out in the measured order. From the stack with no layer, which wasn't the check's zero, they were 0.05 V off. The measured values were interpolated or scaled from other doses, and the other elements and quantities are unchecked at this one. No measured shift was compared for Ra.", "limits": "There is no silicon channel, gate metal or fixed charge, and the layer was put at the interface by hand. The potentials have no explicit long-range electrostatics. PET-MAD's energies favour large dipoles more than r²SCAN's do, so it probably exaggerates differences between layers. The slab's free faces can set its gap. The melt's height is fixed by an assumed volume for each oxide, which the added thickness mostly repeats.", "note": "This is one small glass. Its step scatters from glass to glass by 0.6 to 1.2 V, depending on the layer, so only the mean of many is a prediction. A state's shares are as the DFT code divides it among the atoms, and another division would give other shares.", "zero_of_the_shifts": "The blank only adds HfO₂ to HfO₂, which should shift nothing, yet its vacuum step lies 0.21 ± 0.05 V from that of the stack with no layer, for an unknown cause. So the zero of these shifts is unsure by about that much, and those from the blank were mostly more negative than the measured ones.", "threshold_shift_of_all_cells_V": {"mean": -0.875, "standard_error": 0.082, "cells": 128, "mean_from_the_stack_with_no_layer": -0.662}, "r2SCAN": {"vacuum_step_hafnia_less_silica_eV": 0.621, "slab_gap_eV": 3.428, "highest_filled_state_shares": {"O": 0.96, "Si": 0.0, "Hf": 0.04, "Ra": 0.0}, "lowest_empty_state_shares": {"O": 0.63, "Si": 0.12, "Hf": 0.03, "Ra": 0.21}, "threshold_shift_V": -1.871, "largest_force_left_eV_per_angstrom": 0.118, "dopants": {"Ra": {"effective_coordination_number": 5.33, "oxygen_bond_angstrom": 2.72, "share_of_its_oxygens_on_Si": 0.3, "share_of_its_oxygens_on_Hf": 0.75}}, "Si_O_Si_bridges": 47, "oxygens_on_one_Si": 2, "O_O_bonds": 0}, "structure_from_the_learned_potentials": {"cell_angstrom": [10.5, 10.5, 28.0], "elements": "O O Si O O O O O O Si Si Si Si O O Si O Si O O O Si Si O O Si O O Si O O O O Si O Si Si O O Si O O O O O O O O Si O O O Si O O O O Si Si Si Si O Si Si O O O O O Si O O Hf O O Hf O Hf Hf O O O Hf Hf O O Hf O Hf O Hf O O O Hf O Hf O O O O O Hf O O O O O O O O O O O O O O O O Hf O O Hf Hf O O O Hf O O Hf Hf O O O Hf O O Hf Hf O Hf Hf Hf Ra O Ra O O Ra O Ra", "tags": "11001001010010001110111011101010100111100110100101100101011000010011101021212121212121112222221211111221222211121111211111121122221122221221212211111111", "positions_angstrom": [[0.644, 3.051, 12.22], [4.249, 8.672, 9.671], [0.344, 5.976, 6.047], [9.718, 9.804, 5.236], [4.743, 2.177, 10.431], [4.152, 6.838, 7.734], [7.251, 0.693, 5.12], [9.711, 4.742, 10.634], [0.529, 8.757, 7.354], [6.962, 10.175, 11.158], [0.458, 9.596, 8.727], [3.5, 6.407, 6.307], [5.634, 5.68, 11.742], [6.832, 5.11, 6.597], [0.654, 3.058, 7.779], [5.507, 4.121, 6.466], [7.009, 10.36, 9.575], [9.467, 8.672, 11.067], [7.89, 5.705, 8.976], [6.113, 8.684, 7.74], [1.913, 2.428, 9.939], [5.434, 3.458, 9.595], [8.485, 5.798, 10.472], [4.323, 5.068, 5.85], [0.3, 9.031, 11.961], [1.706, 9.597, 11.352], [3.147, 3.106, 12.168], [5.189, 3.599, 7.974], [0.623, 2.079, 9.02], [5.562, 2.706, 5.594], [7.288, 5.602, 11.572], [8.28, 10.356, 7.323], [7.304, 1.078, 11.835], [6.818, 10.139, 8.007], [4.544, 0.043, 5.204], [1.913, 2.266, 11.544], [4.584, 2.259, 12.102], [5.494, 9.77, 11.599], [9.629, 9.321, 9.599], [5.759, 1.071, 5.757], [3.595, 9.379, 7.354], [5.163, 7.171, 11.435], [7.021, 3.145, 10.027], [9.48, 6.137, 6.977], [4.398, 1.167, 13.186], [8.721, 3.647, 7.327], [3.735, 7.748, 5.345], [1.681, 9.344, 9.768], [0.486, 8.895, 5.72], [9.876, 2.203, 10.085], [9.315, 7.106, 10.865], [1.92, 6.02, 6.525], [4.563, 8.34, 8.158], [8.571, 3.157, 12.259], [1.916, 9.595, 5.276], [5.032, 4.783, 10.487], [0.292, 7.362, 5.151], [4.486, 8.587, 11.246], [7.197, 2.631, 11.562], [8.717, 0.44, 5.852], [3.476, 9.358, 5.726], [0.119, 4.393, 5.568], [10.071, 3.192, 6.563], [9.848, 3.299, 11.278], [9.642, 1.796, 5.85], [0.574, 0.648, 8.35], [3.013, 8.842, 11.948], [1.822, 0.666, 11.848], [5.949, 3.159, 12.479], [8.234, 5.179, 7.464], [8.105, 9.189, 11.729], [5.866, 0.78, 7.353], [6.678, 5.878, 21.353], [10.195, 5.585, 19.261], [4.929, 6.992, 21.062], [6.818, 6.893, 17.503], [6.677, 4.506, 22.825], [4.928, 4.217, 18.683], [1.431, 3.215, 22.453], [6.685, 8.348, 18.94], [3.18, 4.506, 22.824], [4.922, 0.248, 17.185], [8.429, 8.465, 22.449], [3.298, 1.511, 17.543], [1.432, 9.72, 20.867], [8.048, 0.195, 17.146], [8.428, 4.105, 18.683], [10.252, 3.139, 18.498], [3.178, 5.878, 21.351], [3.178, 9.756, 22.825], [10.179, 0.632, 21.349], [10.179, 4.508, 22.826], [3.179, 2.065, 22.88], [6.679, 7.315, 22.878], [1.427, 9.44, 18.773], [1.43, 4.47, 20.869], [10.198, 6.875, 17.691], [8.582, 5.496, 17.219], [4.842, 5.445, 17.092], [6.626, 0.355, 19.262], [8.563, 8.018, 17.24], [8.427, 4.47, 20.87], [8.429, 3.214, 22.453], [1.347, 7.961, 17.203], [10.179, 2.067, 22.877], [3.178, 7.314, 22.876], [4.929, 1.743, 21.063], [10.179, 7.318, 22.877], [2.291, 2.233, 15.972], [1.407, 5.398, 17.171], [3.226, 8.311, 18.887], [8.427, 9.72, 20.865], [10.197, 8.269, 19.117], [10.191, 0.271, 19.104], [7.976, 2.925, 16.889], [3.044, 3.092, 18.773], [8.428, 6.994, 21.062], [3.193, 5.605, 19.171], [6.677, 5.573, 19.095], [6.612, 1.562, 17.627], [3.238, 0.343, 19.269], [5.057, 8.696, 13.963], [5.069, 7.086, 14.841], [6.679, 0.629, 21.353], [1.839, 0.06, 17.174], [3.156, 6.795, 15.359], [10.178, 9.758, 22.819], [1.43, 8.465, 22.449], [4.929, 9.716, 20.868], [1.43, 1.746, 21.062], [8.472, 9.515, 18.737], [1.381, 4.259, 18.817], [4.93, 4.468, 20.868], [6.68, 2.065, 22.879], [6.68, 9.756, 22.824], [4.93, 8.462, 22.452], [6.893, 6.624, 15.471], [8.429, 1.746, 21.062], [3.179, 0.629, 21.353], [3.136, 6.839, 17.445], [1.429, 6.995, 21.061], [4.943, 9.4, 18.739], [10.178, 5.88, 21.353], [4.93, 3.214, 22.451], [2.994, 4.217, 14.807], [4.992, 7.96, 16.998], [3.147, 10.031, 14.677], [5.232, 5.53, 13.323], [6.668, 3.044, 19.053], [10.219, 1.423, 16.544], [4.974, 2.771, 17.114], [7.665, 4.403, 14.781]]}, "structure_after_r2SCAN": {"cell_angstrom": [10.5, 10.5, 28.0], "elements": "O O Si O O O O O O Si Si Si Si O O Si O Si O O O Si Si O O Si O O Si O O O O Si O Si Si O O Si O O O O O O O O Si O O O Si O O O O Si Si Si Si O Si Si O O O O O Si O O Hf O O Hf O Hf Hf O O O Hf Hf O O Hf O Hf O Hf O O O Hf O Hf O O O O O Hf O O O O O O O O O O O O O O O O Hf O O Hf Hf O O O Hf O O Hf Hf O O O Hf O O Hf Hf O Hf Hf Hf Ra O Ra O O Ra O Ra", "tags": "11001001010010001110111011101010100111100110100101100101011000010011101021212121212121112222221211111221222211121111211111121122221122221221212211111111", "positions_angstrom": [[0.65, 2.993, 12.194], [4.317, 8.653, 9.693], [0.344, 5.976, 6.047], [9.718, 9.804, 5.236], [4.734, 2.014, 10.352], [4.152, 6.838, 7.734], [7.251, 0.693, 5.12], [9.709, 4.643, 10.562], [0.529, 8.757, 7.354], [7.037, 10.046, 11.146], [0.458, 9.596, 8.727], [3.5, 6.407, 6.307], [5.649, 5.546, 11.711], [6.832, 5.11, 6.597], [0.654, 3.058, 7.779], [5.507, 4.121, 6.466], [7.047, 10.302, 9.566], [9.519, 8.566, 11.036], [7.884, 5.681, 8.959], [6.113, 8.684, 7.74], [1.921, 2.417, 9.927], [5.437, 3.32, 9.584], [8.501, 5.722, 10.455], [4.323, 5.068, 5.85], [0.35, 8.926, 11.917], [1.74, 9.538, 11.301], [3.193, 2.964, 12.156], [5.189, 3.599, 7.974], [0.629, 2.074, 9.026], [5.562, 2.706, 5.594], [7.304, 5.52, 11.522], [8.28, 10.356, 7.323], [7.47, 0.936, 11.795], [6.818, 10.139, 8.007], [4.544, 0.043, 5.204], [1.922, 2.207, 11.534], [4.579, 2.041, 12.036], [5.599, 9.622, 11.606], [9.642, 9.278, 9.586], [5.759, 1.071, 5.757], [3.595, 9.379, 7.354], [5.107, 6.983, 11.297], [7.025, 2.988, 9.99], [9.48, 6.137, 6.977], [4.352, 0.917, 13.076], [8.721, 3.647, 7.327], [3.735, 7.748, 5.345], [1.704, 9.311, 9.713], [0.486, 8.895, 5.72], [9.874, 2.134, 10.072], [9.392, 7.007, 10.784], [1.92, 6.02, 6.525], [4.563, 8.34, 8.158], [8.559, 3.095, 12.231], [1.916, 9.595, 5.276], [5.051, 4.612, 10.488], [0.292, 7.362, 5.151], [4.54, 8.463, 11.317], [7.222, 2.48, 11.529], [8.717, 0.44, 5.852], [3.476, 9.358, 5.726], [0.119, 4.393, 5.568], [10.071, 3.192, 6.563], [9.847, 3.23, 11.269], [9.642, 1.796, 5.85], [0.574, 0.648, 8.35], [3.016, 8.759, 11.89], [1.765, 0.6, 11.793], [5.954, 2.897, 12.449], [8.234, 5.179, 7.464], [8.15, 9.026, 11.712], [5.866, 0.78, 7.353], [6.774, 5.225, 21.33], [10.283, 4.96, 19.23], [5.025, 6.339, 21.039], [6.893, 6.308, 17.47], [6.772, 3.852, 22.802], [5.027, 3.624, 18.672], [1.526, 2.562, 22.43], [6.761, 7.733, 18.907], [3.276, 3.853, 22.801], [5.007, -0.325, 17.146], [8.525, 7.812, 22.426], [3.379, 0.914, 17.508], [1.527, 9.067, 20.843], [8.131, -0.4, 17.13], [8.52, 3.484, 18.633], [10.354, 2.538, 18.433], [3.273, 5.225, 21.327], [3.274, 9.102, 22.802], [10.275, -0.021, 21.326], [10.274, 3.855, 22.802], [3.275, 1.412, 22.856], [6.775, 6.662, 22.855], [1.502, 8.837, 18.743], [1.526, 3.816, 20.846], [10.275, 6.278, 17.686], [8.636, 4.908, 17.18], [4.98, 4.896, 17.093], [6.708, -0.269, 19.237], [8.657, 7.426, 17.231], [8.523, 3.817, 20.847], [8.525, 2.561, 22.429], [1.423, 7.353, 17.196], [10.275, 1.414, 22.854], [3.274, 6.661, 22.852], [5.025, 1.09, 21.039], [10.275, 6.665, 22.854], [2.436, 1.581, 15.886], [1.538, 4.794, 17.14], [3.32, 7.702, 18.854], [8.523, 9.066, 20.842], [10.281, 7.641, 19.115], [10.278, -0.36, 19.084], [8.06, 2.33, 16.889], [3.119, 2.488, 18.725], [8.524, 6.341, 21.038], [3.3, 4.995, 19.147], [6.768, 4.953, 19.067], [6.698, 0.965, 17.616], [3.334, -0.274, 19.237], [4.953, 8.266, 13.676], [5.136, 6.793, 14.812], [6.774, -0.024, 21.329], [1.904, -0.541, 17.154], [3.277, 6.308, 15.336], [10.274, 9.105, 22.795], [1.526, 7.812, 22.426], [5.024, 9.063, 20.845], [1.526, 1.093, 21.039], [8.562, 8.914, 18.709], [1.463, 3.65, 18.789], [5.026, 3.814, 20.844], [6.775, 1.412, 22.855], [6.775, 9.103, 22.801], [5.025, 7.809, 22.428], [6.941, 6.194, 15.416], [8.524, 1.093, 21.038], [3.274, -0.024, 21.33], [3.219, 6.258, 17.42], [1.524, 6.342, 21.037], [5.028, 8.813, 18.703], [10.274, 5.227, 21.33], [5.026, 2.561, 22.428], [3.39, 3.656, 14.96], [5.078, 7.447, 16.943], [3.027, 9.632, 14.616], [5.278, 5.3, 13.259], [6.755, 2.422, 19.056], [10.285, 0.857, 16.439], [5.067, 2.214, 17.076], [7.58, 3.871, 14.866]]}, "run_times": ["melt and quench of 2 cells with the learned potential PET-MAD, 64 runs (152 atoms): 1,861 to 4,522 s each on 4 vCPUs (AMD EPYC, Intel Xeon).", "r²SCAN relaxation, 128 runs (152 atoms): 225 to 1,373 s each on 16 vCPUs (AMD EPYC, Intel Xeon).", "HSE06 single point, 4 runs (152 atoms): 377 to 443 s each on 16 vCPUs (AMD EPYC)."]}